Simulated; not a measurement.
{"formula": "DyRh4B4", "space_group": "P4_2/nmc", "property": "orbital make-up of the electronic states", "method": {"name": "r²SCAN, with Löwdin's projections of the states", "program": "our DFT code", "known_error": "In our tests on 61 crystals, our DFT code and VASP agreed within 0.05 eV on a centre and 1 point on a share nine times in ten, but another choice of orbitals often changes a share by 10 to 60% of itself, and typically moves a centre by 0.1 eV, or by 0.3 for an early metal's d and 0.7 for a metal's p."}, "notes": ["Our DFT code projects the states on free atoms' orbitals, made orthogonal by Löwdin's method, and our own script averages over energy, so counts and shares are approximate.", "A shell's centre is the mean energy of the middle 80% of its filled states, over all its element's atoms, and its marks are the means around their 10% and 90% points. Its count includes its share of the bonds, so a formally empty shell has one too.", "Energies are from the Fermi level, and states are counted down to −12 eV, or −17 for Dy 5d and B 2p. A shell may have gaps between its marks, so its centre is a mean and needn't be a level. Weight in a distant band can pull a mark far out, and the centre too.", "Densities of states are of both spins, and are converged to about 5%, except beside narrow peaks and in dips. Those at the Fermi level are averaged over about 0.1 eV, so beside a steep edge they take in its tail.", "The rest of the states lies in shells that aren't named, such as most elements' outer s, or in no orbital, as between the atoms. Most metals' empty p shells aren't projected on, so their neighbours' counts and shares take in part of that weight.", "The d shell of Dy is wide enough to take in part of the neighbours' states, so its weight in the filled states and at the Fermi level can be too high.", "The remaining notes are on the crystal's structure and ground state.", "Dy is calculated as trivalent, with its 4f electrons held in the core, so their moment and levels are left out. Its PAW file is pslibrary's, regenerated with an added f projector that was set by agreement with VASP."], "structure": {"origin_choice": 2, "cell": {"a": 5.304, "c": 7.41}, "sites": [["Dy", "2a", 0.75, 0.25, 0.75], ["Rh", "8g", 0.25, 0.5016, 0.6045], ["B", "8g", 0.25, 0.0801, 0.8999]], "relaxed_in": "r²SCAN", "starting_structure": "a calculated one from the Materials Project"}, "values": {"filled_shells": {"Dy 5d": {"electrons_per_atom": 2.0, "centre_eV": -3.62, "lower_mark_eV": -8.7, "upper_mark_eV": -0.6}, "Rh 4d": {"electrons_per_atom": 8.1, "centre_eV": -3.59, "lower_mark_eV": -6.5, "upper_mark_eV": -1.3}, "B 2p": {"electrons_per_atom": 2.4, "centre_eV": -4.77, "lower_mark_eV": -8.0, "upper_mark_eV": -1.3}}, "states_at_the_fermi_level_per_eV_per_atom": 0.47, "mean_states_per_eV_per_atom_in_ranges_from_the_fermi_level": {"−1.5 to 0 eV": 0.41, "−0.3 to 0 eV": 0.45, "0 to 0.3 eV": 0.37, "0 to 1.5 eV": 0.4}, "shares_at_the_fermi_level_percent": {"Rh 4d": 52, "B 2p": 25, "Dy 5d": 13, "the rest": 9}, "states_at_the_fermi_level_per_eV_per_atom_of_its_element": {"Dy 5d": 0.57, "Rh 4d": 0.56, "B 2p": 0.27}}, "ground_state": {"method": "r²SCAN", "program": "our DFT code", "energy_above_hull_meV_per_atom": 16, "magnetic_order_without_4f_moments": "none"}, "notes_on_the_results": {"notes": ["Within 1.5 eV of the Fermi level the density of states, per eV and atom and averaged over about 0.1 eV, is highest (0.92) at the lower end of that range. Within 1.5 eV of the Fermi level it is lowest (0.18) at −0.90 eV."]}, "run_times": {"this_property": ["Our DFT code, r²SCAN single point with density of states (18 atoms, 245 k-points, 1,521-point k-mesh for the density of states): 29 s on 16 vCPUs (AMD EPYC)."]}}